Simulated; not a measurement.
{"formula": "V2W2Mo5", "space_group": "P-1", "property": "relaxed structure and formation energy", "method": {"name": "r²SCAN", "program": "dft", "known_error": "On alloys and other crystals with few anions or none in our tests, it missed measured formation enthalpies by 0.05 eV per atom and volumes by 1.5% on average. Its competing phases and elements may have used any of our builds. Put on one zero, their energies agreed within 0.13 meV per atom in nine of ten, but about one magnetic run in fifty ended in another state."}, "notes": ["A learned potential took the relaxation's first steps, and DFT finished it. No distortion of lower symmetry was looked for, except any that an order of spins or orbitals brings, so the crystal may be unstable against one.", "The values with spin–orbit coupling rest on a further run, with no atom moved. All the others leave it out.", "The hull is built from a list of measured and predicted phases of these elements, in the same method. Most of those were relaxed by a learned potential and then loosely by DFT, which in a few left the potential's cell as it was.", "In our tests the cohesive energies of 22 transition metals missed by 0.4 eV per atom on average, and a compound carries its elements' errors in proportion.", "The states at the Fermi level are averaged over about 0.1 eV.", "A label such as Mo1 counts that element's sites, in the structure's order.", "The formation energy is relative to bcc V, bcc W and bcc Mo.", "Our list of phases has no other structure of this formula, so none was compared."], "values": {"formation_energy_eV_per_atom": -0.072, "energy_above_hull_meV_per_atom": 30, "cohesive_energy_eV_per_atom": 6.01, "band_gap_eV": 0.0, "states_at_fermi_level_per_eV_per_atom": 0.47, "unenhanced_sommerfeld_coefficient_mJ_per_K2_per_mol_of_atoms": 1.11, "density_g_per_cm3": 11.55, "volume_Å3_per_atom": 15.17, "magnetic_order": "none", "formation_energy_with_spin_orbit_eV_per_atom": -0.067, "band_gap_with_spin_orbit_eV": 0.0, "states_at_fermi_level_with_spin_orbit_per_eV_per_atom": 0.47, "dimensions_of_bonding": 3, "is_polar": false, "nearest_neighbours_Å": {"V–Mo": 2.64, "W–Mo": 2.69}, "neighbours": {"V": "8 Mo (4 at 2.64 to 2.71 and 4 at 3.09 to 3.14 Å), 4 V (1 at 2.68, 2 at 2.72 and 1 at 3.07 Å) and 2 W at 2.69 and 3.10 Å", "W": "8 Mo (4 at 2.69 to 2.73 and 4 at 3.11 to 3.15 Å), 2 V at 2.69 and 3.10 Å and 4 W (2 at 2.72, 1 at 2.73 and 1 at 3.15 Å)", "Mo1": "4 W (2 at 2.69 and 2 at 3.11 Å), 6 Mo (2 at 2.69, 2 at 2.72 and 2 at 3.11 Å) and 4 V (2 at 2.71 and 2 at 3.14 Å)", "Mo2": "4 V (2 at 2.64 and 2 at 3.09 Å), 8 Mo (5 at 2.69 to 2.77 and 3 at 3.10 to 3.18 Å) and 2 W at 2.70 and 3.11 Å", "Mo3": "2 V at 2.68 and 3.10 Å, 8 Mo (5 at 2.69 to 2.73 and 3 at 3.10 to 3.16 Å) and 4 W (2 at 2.72 to 2.73 and 2 at 3.14 to 3.15 Å)"}, "lowest_mixture_of_other_formulas": [{"formula": "V2W3Mo4", "space_group": "P-3m1", "share_of_atoms": 0.5, "formation_energy_eV_per_atom": -0.103, "structure_is_by_analogy": true}, {"formula": "V3WMo8", "space_group": "Immm", "share_of_atoms": 0.333, "formation_energy_eV_per_atom": -0.109, "structure_is_by_analogy": true}, {"formula": "VWMo4", "space_group": "Cmmm", "share_of_atoms": 0.167, "formation_energy_eV_per_atom": -0.082, "structure_is_from": "Alexandria"}], "energy_above_that_mixture_meV_per_atom": 30}, "structure": {"cell": {"a": 2.716, "b": 6.764, "c": 7.637, "alpha": 100.83, "beta": 90.18, "gamma": 97.67}, "sites": [["V", "2i", 0.3274, 0.9997, 0.6645], ["W", "2i", 0.2239, 0.6691, 0.1132], ["Mo", "1a", 0, 0, 0], ["Mo", "2i", 0.1098, 0.3265, 0.5541], ["Mo", "2i", 0.4439, 0.3308, 0.2241]], "relaxed_in": "r²SCAN", "before_relaxation": {"source": "a calculated one from the Alexandria database", "space_group": "P-1", "cell": {"a": 2.731, "b": 6.799, "c": 7.675, "alpha": 100.82, "beta": 90.2, "gamma": 97.74}, "sites": [["V", "2i", 0.3277, 0.9996, 0.6643], ["W", "2i", 0.2245, 0.6691, 0.1133], ["Mo", "1a", 0, 0, 0], ["Mo", "2i", 0.1094, 0.3263, 0.554], ["Mo", "2i", 0.4448, 0.3306, 0.2243]]}}, "notes_on_the_results": {"notes": ["No lower state came from starting with parallel or opposed spins."]}, "run_times": {"relaxation_and_ground_state": ["The learned potential PET-OMat, first guess at the structure, which DFT may not use (9 atoms): 10 s on 4 vCPUs (Intel Xeon).", "r²SCAN single point (9 atoms, 72 k-points, spin-polarised): 20 s on 4 vCPUs (AMD EPYC).", "r²SCAN single point, 14 runs: from 6 s (9 atoms, 288 k-points, light settings) to 36 s (18 atoms, 160 k-points, spin-polarised, light settings) on 16 vCPUs (AMD EPYC), summing to 4.2 min.", "r²SCAN relaxation, 2 runs (9 atoms): 12 s (320 k-points, 5 steps) and 31 s (720 k-points, 4 steps) on 16 vCPUs (AMD EPYC).", "r²SCAN single point with band energies (9 atoms, 336 k-points, bands at 850 k-points): 22 s on 16 vCPUs (AMD EPYC).", "r²SCAN single point with density of states (9 atoms, 144 k-points, 1,152-point k-mesh for the density of states): 10 s on 16 vCPUs (AMD EPYC).", "r²SCAN+SOC single point with density of states (9 atoms, 144 k-points, 1,152-point k-mesh for the density of states): 58 s on 16 vCPUs (AMD EPYC).", "Together these used 1.7 vCPU-hours."]}}